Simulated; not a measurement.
{"formula": "Y3Ni13B2", "space_group": "P6/mmm", "property": "magnetic ground state among collinear orders", "method": {"name": "r²SCAN", "program": "dft", "known_error": "On metals of V to Ni other than oxides and halides in our tests, it told rightly whether a magnet has a net moment or is an antiferromagnet in 82 of 96, made strong magnets' net moments 14% too large on average, and gave moments to 13 of 22 that have no magnetic order. Its competing phases and elements may have used any of our builds. Put on one zero, their energies agreed within 0.13 meV per atom in nine of ten, but about one magnetic run in fifty ended in another state."}, "notes": ["The moments are spins alone, and a site's is that within a sphere whose radius is about 0.4 of its atom's shortest bond.", "A label such as Y2 counts that element's sites, in the structure's order.", "Plain r²SCAN's moments in the antiferromagnetic metals that we tested were about right where the measured ones are large, but 1 to 2 μB too high where those are about 2 μB or less. Plain r²SCAN also gives moments, small or large, to many metals that have no magnetic order."], "caution": "Some of these results are doubtful; see the notes after them.", "structure": {"cell": {"a": 4.911, "c": 10.795}, "sites": [["Y", "1a", 0, 0, 0], ["Y", "2e", 0, 0, 0.3272], ["Ni", "3g", 0.5, 0, 0.5], ["Ni", "4h", "1/3", "2/3", 0.3198], ["Ni", "6i", 0.5, 0, 0.1338], ["B", "2c", "1/3", "2/3", 0]], "relaxed_in": "r²SCAN", "starting_structure": "a calculated one from the Materials Project"}, "values": {"magnetic_order": "antiferromagnetic", "kind_of_order_is_decided_in_this_method": false, "net_moment_μB_per_formula_unit": 0.0, "site_moments_μB": {"Y2": [0.05, -0.05], "Ni1": [0.49, -0.49], "Ni2": [0.3, -0.3], "Ni3": [0.1, -0.1]}, "list_of_orders": [{"order": "the ground state's order (spins opposed in none of the Ni1–Ni1 pairs at 2.46 Å, none at 4.91 Å, none of the Ni2–Ni2 pairs at 6.88 Å and all at 6.90 Å)", "energy_meV_per_magnetic_atom": -1.9}, {"order": "parallel spins", "energy_meV_per_magnetic_atom": 0}, {"order": "spins opposed in 1/3 of the Ni1–Ni1 pairs at 2.46 Å, 2/3 at 4.91 Å and all of the Ni2–Ni2 pairs at 6.90 Å (0.3 μB on only 5/7 of the Ni)", "energy_meV_per_magnetic_atom": 16.1}]}, "measured": ["Measured on Y3Ni13B2 (phase not stated): saturation moment per atom 0.0139 μB (5 K, in 5 T, weak ferromagnetism)."], "ground_state": {"method": "r²SCAN", "program": "dft", "energy_above_hull_meV_per_atom": 2}, "notes_on_the_results": {"notes": ["By their coarse meshes of k-points, the list's energies can be several meV off.", "The magnetic order is undecided, since the lowest states are too close to rank with confidence. One of them has a net moment of 2.1 μB per formula unit, and the values are for another. Spins are parallel out to 6.88 Å, and opposed in all of the Ni2–Ni2 pairs at 6.90 Å and in none of the Ni1–Ni2 pairs at 7.35 Å. The spins form (001) layers 1.9 to 6.9 Å apart, three up and three down. DFT often gives a metal weak moments that the real one lacks, so this one's may not be real.", "This is the lowest state found from 24 collinear starts. The list's distances and energies, per magnetic atom, are from rougher runs with fewer k-points, on the structure relaxed from parallel spins. With the full k-points, and relaxed only where that promised a gain, this state lies 2.4 meV per magnetic atom below parallel spins. Relaxing this order promised next to no gain, so its structure is the one to which the parallel start relaxed. The list leaves out further states, from +17.1 up. The atoms that count as magnetic here are 54% of the Ni."]}}